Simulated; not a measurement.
{"formula": "La4NiPd", "space_group": "P4/mcc", "property": "electric field gradients and quadrupole couplings", "method": {"name": "r²SCAN", "program": "our DFT code", "known_error": "In our tests on 74 crystals, 83 quadrupole couplings of various elements lay typically 10% from the measured ones, and within 25% four times in five, though small ones can be far off."}, "notes": ["The gradients are for atoms at rest. Vzz is the tensor's principal value of largest size. A coupling is the size of eQVzz/h, for the isotope's tabulated quadrupole moment Q (Stone, IAEA, INDC(NDS)-0833, 2021).", "The gradient at Pd is what is left of large parts that cancel. In our repeats of gradients over 0.3 × 10²¹ V/m² that passed our other checks, our DFT code's and VASP's sizes differed by over a quarter at 3 of 36 sites of Pd and 12 of 55 of Pt.", "The gradient at Ni is less sure than the known error says. In our repeats of gradients over 0.3 × 10²¹ V/m² that passed our other checks, our DFT code's and VASP's sizes differed by over a quarter at 17 of 48 sites of Ni and 12 of 44 of Ir, against 4% of all others."], "caution": "Some of these results are doubtful; see the notes after them.", "values": {"sites": {"La": {"Vzz_1e21_V_per_m2": 12.7, "asymmetry": 0.65, "Vzz_axis": "at right angles to c", "isotope": "139La", "quadrupole_coupling_size_MHz": 63.4, "highest_NQR_line_MHz": 13.0}, "Ni": {"Vzz_1e21_V_per_m2": 0.41, "asymmetry": 0.0, "isotope": "61Ni", "quadrupole_coupling_size_MHz": 1.62, "highest_NQR_line_MHz": 0.808}, "Pd": {"Vzz_1e21_V_per_m2": -3.2, "asymmetry": 0.0, "isotope": "105Pd", "quadrupole_coupling_size_MHz": 51.0, "highest_NQR_line_MHz": 15.3}}}, "structure": {"cell": {"a": 7.163, "c": 6.592}, "sites": [["La", "8m", 0.1779, 0.3077, 0], ["Ni", "2a", 0, 0, 0.25], ["Pd", "2c", 0.5, 0.5, 0.25]], "relaxed_in": "r²SCAN", "starting_structure": "a calculated one from the Alexandria database"}, "ground_state": {"method": "r²SCAN", "program": "our DFT code", "energy_above_hull_meV_per_atom": 79, "magnetic_order": "none"}, "notes_on_the_results": {"notes": ["At Ni and Pd, a coarser mesh of k-points may change the gradient by up to a quarter, or by 0.04 × 10²¹ V/m² where it is small."]}, "run_times": {"this_property": ["Our DFT code, r²SCAN single point with electric field gradients (12 atoms, 588 k-points): 21 s on 16 vCPUs (Intel Xeon).", "Our DFT code, r²SCAN single point with electric field gradients (12 atoms, 250 k-points): 47 s on 4 vCPUs (Intel Xeon).", "Together these used 8.7 vCPU-minutes."]}}